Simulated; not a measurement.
{"formula": "Sr(SCN)2", "space_group": "C2/c", "property": "surface energy and band edges", "of": {"face": "(1 1 1)", "termination": "S, with C at 0.82 Å beneath it as cut"}, "method": {"name": "r²SCAN on a slab, with HSE06 for the band edges that are marked so", "program": "dft", "known_error": "In our tests on ten faces, ionisation energies were on average 0.4 eV off in HSE06 and 0.8 in r²SCAN, and up to 1.1 and 1.7 too low (MgO), and seven faces' affinities 0.3 and 0.4 eV off on average, and up to 0.9 and 1.2; the surface energy is untested."}, "notes": ["The band edges are the crystal's own, and leave out the face's states in the gap.", "The cut isn't flat, but goes round some atoms.", "The cut breaks 3.4 Sr–N (2.68 Å) and 3.4 Sr–S (3.15 Å) bonds per nm², for the two new faces together.", "The slab is bare and stoichiometric. A learned potential (PET-OMat) chose its cut and starting positions, from which r²SCAN relaxed it, with its middle held. A reconstruction may have been missed.", "The remaining notes are on the crystal's structure and ground state.", "The gap in r²SCAN is typically 20 to 30% too narrow, by our tests."], "structure": {"cell": {"a": 10.012, "b": 6.613, "c": 8.127, "beta": 90.42}, "sites": [["Sr", "4e", 0, 0.095, 0.25], ["C", "8f", 0.1182, 0.3594, 0.8957], ["N", "8f", 0.0592, 0.2187, 0.9467], ["S", "8f", 0.2012, 0.4502, 0.3228]], "relaxed_in": "r²SCAN", "starting_structure": "a measured one from the Crystallography Open Database", "slab": {"atoms": 70, "thickness_A": 22.8, "surface_cell": {"a": 6.0, "b": 10.13, "gamma": 103.7}}}, "values": {"surface_energy_J_per_m2": 0.22, "ionisation_energy_eV": 6.7, "electron_affinity_eV": 2.46, "ionisation_energy_hse06_eV": 7.15, "electron_affinity_hse06_eV": 2.14, "gap_at_face_eV": 4.08, "filled_surface_states_above_valence_top_eV": 0.16, "tensile_surface_stress_averaged_over_directions_N_per_m": 0.3, "outer_atoms_move_out_from_slab_middle_A": {"S": 0.13}}, "ground_state": {"method": "r²SCAN", "program": "dft", "energy_above_hull_meV_per_atom": 144, "magnetic_order": "none"}, "run_times": {"this_property": ["The learned potential PET-OMat, first guess at the structure, which DFT may not use (14 atoms): 11 s on 4 vCPUs (AMD EPYC).", "The learned potential PET-OMat, screening and relaxations of candidate slabs, 3 runs (at most 128 atoms): from 48 s (1 face) to 8.5 min (15 faces) on 16 vCPUs (AMD EPYC), summing to 12 min.", "r²SCAN relaxation in a fixed cell, 6 runs (cell with vacuum): from 12 s (28 atoms, 9 k-points, 5 steps) to 38 s (70 atoms, 6 k-points, 7 steps) on 16 vCPUs (AMD EPYC), summing to 2.5 min.", "r²SCAN single point, 7 runs (cell with vacuum): from 9 s (28 atoms, 16 k-points) to 26 s (70 atoms, 8 k-points) on 16 vCPUs (AMD EPYC), summing to 2.1 min.", "r²SCAN single point, 5 runs: from 8 s (14 atoms, 48 k-points) to 24 s (42 atoms, 4 k-points, cell with vacuum) on 4 vCPUs (AMD EPYC), summing to 72 s.", "r²SCAN single point with band energies, 3 runs (cell with vacuum): from 37 s (56 atoms, 12 k-points, bands at 16 k-points) to 59 s (70 atoms, 8 k-points, bands at 22 k-points) on 16 vCPUs (AMD EPYC), summing to 2.4 min.", "r²SCAN single point with band energies, 2 runs (14 atoms, bands at 1 k-point): 7 s (24 k-points) and 8 s (36 k-points) on 4 vCPUs (AMD EPYC).", "HSE06 single point with band energies (14 atoms, 24 k-points, bands at 8 k-points): 13 s on 16 vCPUs (AMD EPYC).", "HSE06 single point, 3 runs (cell with vacuum): from 28 s (28 atoms, 9 k-points) to 64 s (42 atoms, 6 k-points) on 16 vCPUs (AMD EPYC), summing to 2.1 min.", "Together these used 5.7 vCPU-hours.", "These runs were for 3 cuts of its faces together."]}}